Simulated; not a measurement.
{"formula": "Sc2RhAu", "space_group": "P4/mmm", "property": "electric field gradients and quadrupole couplings", "method": {"name": "r²SCAN", "program": "dft", "known_error": "In our tests on 74 crystals, 83 quadrupole couplings of various elements lay typically 10% from the measured ones, and within 25% four times in five, though small ones can be far off."}, "notes": ["The gradients are for atoms at rest. Vzz is the tensor's principal value of largest size. A coupling is the size of eQVzz/h, for the isotope's tabulated quadrupole moment Q (Stone, IAEA, INDC(NDS)-0833, 2021). The gradients are calculated with harder PAW data than usual, which can change the gradients at elements other than Au by about a tenth.", "Spin–orbit coupling is left out, which can move the gradients at and beside Au. In our tests it moved some heavy elements' by next to nothing, and Bi's in Bi₂Se₃ by over half."], "caution": "Some of these results are doubtful; see the notes after them.", "values": {"sites": {"Sc": {"Vzz_1e21_V_per_m2": -0.46, "asymmetry": 0.1, "isotope": "45Sc", "quadrupole_coupling_size_MHz": 2.43, "highest_NQR_line_MHz": 0.519}, "Rh": {"Vzz_1e21_V_per_m2": 0.71, "asymmetry": 0.18}}}, "structure": {"cell": {"a": 3.251, "c": 6.805}, "sites": [["Sc", "2g", 0, 0, 0.2357], ["Rh", "1c", 0.5, 0.5, 0], ["Au", "1d", 0.5, 0.5, 0.5]], "relaxed_in": "r²SCAN", "starting_structure": "a calculated one from the Alexandria database"}, "ground_state": {"method": "r²SCAN", "program": "dft", "energy_above_hull_meV_per_atom": 27, "magnetic_order": "none"}, "notes_on_the_results": {"notes": ["At Au, a coarser mesh of k-points changes the gradient by 23%.", "By Löwdin's projections, Au's d orbitals hold 9.60 electrons, and dxy + dx²−y² − (dxz + dyz)/2 − dz² is +0.01, with z along the axis of Vzz. These counts move charge from anions to cations, so they compare only between sites with like neighbours, and to about 0.03 electron. A positive imbalance makes Vzz more positive, but uneven p orbitals, which aren't counted, often outweigh it.", "At Sc and Rh, a coarser mesh of k-points may change the gradient by up to a quarter, or by 0.04 × 10²¹ V/m² where it is small.", "The remaining notes are on the crystal's structure and ground state.", "The crystal's relaxation began in space group Pmmm with 4 atoms in the primitive cell, and ended within 0.03 Å of the higher symmetry of space group P4/mmm."]}, "run_times": {"this_property": ["r²SCAN single point with electric field gradients, 2 runs (4 atoms, 800 eV cutoff): 24 s (5,460 k-points) and 58 s (13,750 k-points) on 16 vCPUs (AMD EPYC).", "r²SCAN single point (4 atoms, 2,940 k-points): 27 s on 4 vCPUs (AMD EPYC).", "Together these used 24 vCPU-minutes."]}}